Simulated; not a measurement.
{"material": "AlN with Mg on 16.7% of the cation sites and Zr on 16.7% of the cation sites, as a (0001) film at +2% biaxial strain", "series": ["AlN with 8 Mg on cation sites and 8 X on cation sites, in a cell of 48 formula units, as a film at +2% strain: the element X changes", "AlN with n Mg on cation sites and n Zr on cation sites, in a cell of 48 formula units, as a film at +2% strain: the number n changes", "AlN with 8 Mg on cation sites and 8 Zr on cation sites, in a cell of 48 formula units, as a film: the strain changes", "AlN with 8 X on cation sites and 8 Zr on cation sites, in a cell of 48 formula units, as a film at +2% strain: the element X changes"], "method": "Plane-wave PAW DFT in our DFT code, with static nuclei, in a neutral periodic cell of 48 formula units, Al32Mg8Zr8N48. Structures were searched with the learned potential PET-MAD, which also proposed the steps, and relaxed on r²SCAN+rVV10's forces at the k-point (¼, ¼, ¼). Values in r²SCAN, PBEsol and LDA are each relaxed again in that functional, on its own lattice, and HSE06's are single points on the r²SCAN+rVV10 structures. Energies, gaps and charges are taken on four k-points that include Γ, after a search for lower electronic states, which also tries spin in the main method, and in the others if the gap is narrow. A gap is between the last filled and the first empty level there, a defect's included. The smooth cutoff is centred at 570 eV, or 510 eV in HSE06. The film is a bulk cell with no surfaces, whose plane is held at this strain from the same composition's stress-free wurtzite phase (positive is tensile). Its height is free. The cations are in one fixed quasi-random arrangement. Coordinations are Hoppe's effective ones, with their weighted bond lengths. The layered structure is the wurtzite's own cell, relaxed with each column's mean buckling held at zero, so it needn't be a minimum. Two cells' levels are lined up by the mean electrostatic potential at their N atoms. There is no vibrational, surface or interface energy.", "known_errors": ["The checks against measurements give mean differences, for r²SCAN+rVV10 unless another method is named. Our marks were set beforehand. A value's is in brackets, and changes between compositions or stresses have to be within 50% of their size, with 80% going the right way.", "The lattice constant a, against AlScN and GaScN films: 0.8% off on 13 values (mark 1%); the changes are 31% off; 9 of 9 go the right way. This met our marks.", "The ratio c/a, against AlScN, AlBN, GaScN and ZnMgO films: 0.9% off on 20 values (mark 1.5%); the changes are 33% off; 12 of 12 go the right way. This met our marks.", "The HSE06 gap, against AlScN, AlBN, AlYN and ZnMgO films: 12% off on 13 values (mark 10%); the changes are 39% off; 7 of 8 go the right way. This missed our marks.", "The dopant's share past which rock salt is lower than wurtzite, against where it first appears in films: 33% off on 4 values (mark 25%). This missed our marks. It's 49% against 35 to 40% in AlScN, 37% against 58% in ZnMgO, and 19% against 30% in AlCrN.", "Other dopants weren't checked, nor the effects of vacancies or strain.", "VASP's r²SCAN+rVV10 differs by 1% on 7 energies (of 339 meV per formula unit on average).", "In undoped crystals, on 33 energies (of 350 meV per formula unit on average), the differences from the RPA are 3% for r²SCAN+rVV10, 5% for r²SCAN, 9% for PBEsol, 6% for LDA and 4% for HSE06.", "A doped cell's stress-free phases are searched twice, the second time harder. So a lower form may remain.", "Another quasi-random arrangement of the dopants changed 36 energies between phases by 5% on average, and 27 meV per formula unit at most."], "energy_over_the_wurtzite_phase_meV_per_formula_unit": {"layered hexagonal (held flat)": {"r²SCAN+rVV10": 139.2, "r²SCAN": 148.2, "PBEsol": 107.5, "LDA": 103.4, "HSE06": 136.0, "methods_agree_on_the_sign": "yes"}}, "lowest_of_these": {"r²SCAN+rVV10": "wurtzite", "r²SCAN": "wurtzite", "PBEsol": "wurtzite", "LDA": "wurtzite", "HSE06": "wurtzite"}, "changes": {"from": "AlN with Mg on 16.7% of the cation sites and Zr on 16.7% of the cation sites, as a (0001) film at 0% biaxial strain", "the layered hexagonal (held flat) phase's energy over the wurtzite phase's, in meV per formula unit": {"r²SCAN+rVV10": -115.4, "r²SCAN": -114.1, "PBEsol": -110.8, "LDA": -114.3, "HSE06": -113.1, "methods_agree_on_the_sign": "yes"}, "the wurtzite phase's gap, in eV": {"r²SCAN+rVV10": -0.21, "r²SCAN": -0.19, "PBEsol": -0.22, "LDA": -0.24, "HSE06": -0.21, "methods_agree_on_the_sign": "yes"}, "the wurtzite phase's last filled and first empty levels, in eV": {"HSE06": [0.12, -0.09]}}, "phases": {"wurtzite": {"search": "PET-MAD relaxed 17 starts, of which 17 kept this phase, and r²SCAN+rVV10 refined 1.", "r²SCAN+rVV10": {"a_A": 3.308, "c_A": 4.924, "c_over_a": 1.489, "mean_u": 0.4012, "least_and_most_buckling_of_a_column_A": [0.27, 0.6], "volume_per_cation_site_A3": 23.33, "by_element": {"Al": {"coordination": 3.9, "bond_A": 1.917, "bader_charge_e": 2.49}, "Mg": {"coordination": 4.0, "bond_A": 2.084, "bader_charge_e": 1.7}, "Zr": {"coordination": 4.0, "bond_A": 2.08, "bader_charge_e": 2.3}, "N": {"coordination": 3.8, "bond_A": 1.959, "bader_charge_e": -2.33}}, "mean_stress_in_the_plane_GPa": 5.8}, "r²SCAN": {"a_A": 3.312, "c_A": 4.94}, "PBEsol": {"a_A": 3.316, "c_A": 4.905}, "LDA": {"a_A": 3.291, "c_A": 4.855}, "gap_eV": {"r²SCAN+rVV10": 2.16, "r²SCAN": 2.19, "PBEsol": 1.78, "LDA": 1.72, "HSE06": 2.95}}, "layered hexagonal (held flat)": {"r²SCAN+rVV10": {"a_A": 3.308, "c_A": 4.443, "c_over_a": 1.343, "mean_u": 0.5, "least_and_most_buckling_of_a_column_A": [0.0, 0.0], "volume_per_cation_site_A3": 21.05, "by_element": {"Al": {"coordination": 3.9, "bond_A": 1.9, "bader_charge_e": 2.52}, "Mg": {"coordination": 4.3, "bond_A": 2.048, "bader_charge_e": 1.7}, "Zr": {"coordination": 4.5, "bond_A": 2.069, "bader_charge_e": 2.29}, "N": {"coordination": 3.9, "bond_A": 1.943, "bader_charge_e": -2.34}}, "mean_stress_in_the_plane_GPa": -13.7}, "r²SCAN": {"a_A": 3.312, "c_A": 4.456}, "PBEsol": {"a_A": 3.316, "c_A": 4.429}, "LDA": {"a_A": 3.291, "c_A": 4.384}, "gap_eV": {"r²SCAN+rVV10": 1.0, "r²SCAN": 1.03, "PBEsol": 0.68, "LDA": 0.62, "HSE06": 1.69}, "last_filled_and_first_empty_levels'_shifts_from_the_wurtzite_phase_eV": {"HSE06": [0.67, -0.58]}}}, "r²SCAN+rVV10_structure_of_the_wurtzite_phase": {"cell_A": [[9.924, 0.0, 0.0], [0.0, 11.459, 0.0], [0.0, 0.0, 9.849]], "fractional_positions": {"Al": "0.9936 0.0094 0.0008; 0.1663 0.2404 0.0042; 0.0023 0.1603 0.2528; 0.9923 0.0065 0.5045; 0.1584 0.2498 0.5044; 0.9982 0.1700 0.7520; 0.1681 0.4079 0.7499; 0.9950 0.6735 0.2584; 0.1619 0.9312 0.2533; 0.9939 0.4957 0.5162; 0.9876 0.6693 0.7469; 0.1649 0.9336 0.7521; 0.3307 0.1672 0.2592; 0.5053 0.4021 0.2553; 0.5075 0.2448 0.5129; 0.3384 0.4931 0.0074; 0.5054 0.7538 0.9916; 0.5055 0.9273 0.2591; 0.5138 0.7563 0.5108; 0.4995 0.9144 0.7510; 0.8325 0.2384 0.9974; 0.6663 0.1571 0.2568; 0.6704 0.9966 0.5037; 0.8322 0.2432 0.5073; 0.6721 0.1599 0.7477; 0.8252 0.4097 0.7501; 0.6577 0.4988 0.9928; 0.8353 0.9249 0.2559; 0.6732 0.5010 0.5123; 0.8289 0.7555 0.5068; 0.6712 0.6684 0.7574; 0.8360 0.9236 0.7541", "Mg": "0.1632 0.4065 0.2451; 0.3387 0.0010 0.0010; 0.3393 0.0042 0.4914; 0.3296 0.1604 0.7368; 0.5041 0.4168 0.7422; 0.3429 0.6643 0.7548; 0.6694 0.9939 0.9971; 0.8286 0.7630 0.9931", "Zr": "0.9981 0.4959 0.9796; 0.1584 0.7630 0.9795; 0.1642 0.7595 0.5079; 0.5003 0.2475 0.9818; 0.3356 0.6710 0.2283; 0.3317 0.4904 0.4908; 0.8342 0.4083 0.2474; 0.6725 0.6705 0.2379", "N": "0.9976 0.0030 0.1967; 0.1626 0.2339 0.1959; 0.9944 0.1674 0.4457; 0.1453 0.4143 0.4544; 0.9989 0.0079 0.6949; 0.1491 0.2543 0.6940; 0.9989 0.1728 0.9461; 0.1804 0.4090 0.9509; 0.9947 0.5159 0.1920; 0.1523 0.7608 0.2054; 0.9889 0.6601 0.4558; 0.1465 0.9244 0.4440; 0.9956 0.4980 0.7154; 0.1525 0.7578 0.7200; 0.9914 0.6668 0.9371; 0.1536 0.9341 0.9452; 0.3346 0.0012 0.2228; 0.5043 0.2431 0.2032; 0.3329 0.1909 0.4517; 0.5218 0.4098 0.4507; 0.3330 0.9818 0.6979; 0.5158 0.2419 0.7031; 0.3234 0.1715 0.9491; 0.4971 0.4269 0.9525; 0.3473 0.4899 0.2096; 0.5053 0.7675 0.1904; 0.3465 0.6751 0.4473; 0.5190 0.9089 0.4474; 0.3188 0.4939 0.6933; 0.5169 0.7496 0.6990; 0.3382 0.6608 0.9810; 0.5001 0.9045 0.9400; 0.6698 0.9996 0.2101; 0.8336 0.2344 0.1940; 0.6704 0.1639 0.4504; 0.8335 0.4142 0.4586; 0.6706 0.9980 0.6963; 0.8337 0.2491 0.6979; 0.6793 0.1655 0.9387; 0.8166 0.4057 0.9519; 0.6579 0.4895 0.1915; 0.8445 0.7613 0.2086; 0.6710 0.6638 0.4505; 0.8363 0.9172 0.4513; 0.6824 0.5087 0.7008; 0.8316 0.7540 0.6996; 0.6597 0.6599 0.9568; 0.8486 0.9273 0.9399"}}, "run_times": ["one phase's search with PET-MAD, and its r²SCAN+rVV10 relaxations in our DFT code (96 atoms): 170 s on 4 vCPUs (AMD EPYC).", "one phase's search with PET-MAD, and its r²SCAN+rVV10 relaxations in our DFT code (96 atoms): 181 s on 8 vCPUs (AMD EPYC).", "one phase's r²SCAN+rVV10 relaxations in our DFT code as a clamped film, with starts and steps from PET-MAD (96 atoms): 139 s on 8 vCPUs (Intel Xeon).", "one route's r²SCAN+rVV10 relaxations and elastic bands in our DFT code, with starts and steps from PET-MAD (96 atoms): 787 s on 8 vCPUs (AMD EPYC 9755).", "r²SCAN+rVV10 single points in our DFT code, with a search for lower electronic states and Bader charges (96 atoms): 577 s on 8 vCPUs (AMD EPYC 9755).", "the phases, bands and saddle relaxed again in r²SCAN, in our DFT code, with steps from PET-MAD (96 atoms): 519 s on 8 vCPUs (AMD EPYC 9755).", "r²SCAN single points in our DFT code, with a search for lower electronic states (96 atoms): 228 s on 8 vCPUs (AMD EPYC 9755).", "the phases, bands and saddle relaxed again in PBEsol, in our DFT code, with steps from PET-MAD (96 atoms): 312 s on 8 vCPUs (AMD EPYC 9755).", "PBEsol single points in our DFT code, with a search for lower electronic states (96 atoms): 200 s on 8 vCPUs (AMD EPYC 9755).", "the phases, bands and saddle relaxed again in LDA, in our DFT code, with steps from PET-MAD (96 atoms): 488 s on 8 vCPUs (Intel Xeon 6975P-C).", "LDA single points in our DFT code, with a search for lower electronic states (96 atoms): 261 s on 8 vCPUs (AMD EPYC 9755).", "HSE06 single points in our DFT code, with a search for lower electronic states (96 atoms): 54 s on one H100."]}